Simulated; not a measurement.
{"formula": "Na2Ce2Cl7", "space_group": "Imm2", "property": "refractive index and optical absorption", "method": {"name": "r²SCAN+U by independent particles, moved to HSE06's gap, without excitons, local fields, phonons or spin–orbit coupling", "program": "dft", "known_error": "We have no test on magnets, and in our tests on 54 other crystals with direct gaps over 1.2 eV, it missed the refractive index measured below the gap by 3% on average."}, "notes": ["Spin–orbit coupling, which is left out, splits a partly filled f shell, and may change the gap and this spectrum markedly.", "The onsets share the error of HSE06's gap. We have no test on such magnets, and in our tests on 44 magnetic insulators of 3d metals HSE06 missed the measured gap by 0.7 eV on average.", "Coordinates of k are in the reciprocal axes of the conventional cell.", "The remaining notes are on the crystal's structure and ground state.", "In our tests on UO₂, CeO₂ and CeF₃, the gap in r²SCAN+U was about 1 to 3 eV too narrow (against the measured gaps in Chen and Kaltsoyannis, J. Phys. Chem. C 126, 11426, 2022; Lukens et al., Chemical Science, 2023; and Itoh et al., Journal of Luminescence, 2009).", "r²SCAN+U can choose the wrong magnetic order, or give one to a crystal that really has none."], "caution": "Some of these results are doubtful; see the notes after them.", "values": {"refractive_index_at_long_wavelengths": 2.07, "electronic_permittivity": 4.32, "refractive_index_at_589_nm": 1.51, "refractive_index_at_589_nm_by_polarisation": {"along a": 1.17, "along b": 1.84, "along c": 1.68}, "birefringence_at_long_wavelengths": 0.521, "birefringence_at_589_nm": 1.126, "abbe_number": null, "onset_of_direct_absorption_at_1_per_μm_eV": 1.52, "onset_above_band_gap_eV": 0.5, "onset_of_direct_absorption_at_10_per_μm_eV": 1.52, "direct_absorption_at_589_nm_per_μm": 2.1, "efficiency_of_an_ideal_solar_cell_0.5_μm_thick_by_direct_absorption_percent": 15.3}, "structure": {"cell": {"a": 4.15, "b": 14.96, "c": 8.819}, "sites": [["Na", "4d", 0, 0.2386, 0], ["Ce", "2a", 0, 0, 0.2728], ["Ce", "2b", 0, 0.5, 0.2045], ["Cl", "2a", 0, 0, 0.9344], ["Cl", "4d", 0, 0.1085, 0.5387], ["Cl", "4d", 0, 0.3175, 0.312], ["Cl", "4d", 0, 0.3746, 0.7059]], "relaxed_in": "r²SCAN+U (U = 1 eV on Ce)", "starting_structure": "a calculated one from the Alexandria database"}, "ground_state": {"method": "r²SCAN+U", "program": "dft", "energy_above_hull_meV_per_atom": 66, "magnetic_order": "ferromagnetic", "kind_of_order_is_decided_in_this_method": false}, "notes_on_the_results": {"notes": ["Every transition is moved up by 1.08 eV, which makes the least direct gap 1.52 eV, as in HSE06. The band gap in HSE06 is 1.02 eV, and without a phonon or the flip of a spin nothing is absorbed between the two.", "The transition across r²SCAN+U's least direct gap, at a point near k = (0.37, 0.02, 0.53), is weak: its Kane energy 2|p|²/m is 0.03 eV, as a mean over polarisations (0.03 along a, 0.00 along b and 0.07 along c). No transition at that point up to 3.0 eV higher has a mean Kane energy of 1 eV. But absorption is strong just above that gap, so the transition across the least direct gap doesn't describe the edge.", "Some polarisation reaches 1 per μm at 1.52 eV, and at 1.89 eV all of them do, a spread of 0.37 eV. By axis, it is first reached at 1.52 eV along a, 1.87 eV along b and 1.52 eV along c.", "Up to 9 eV, the mean ε₂, smoothed by 0.1 eV, has peaks of 5.4 at 1.6 eV, 1.6 at 2.7 eV and 1.7 at 3.4 eV.", "Light of 589 nm lies above the direct gap, so the index there is the real part of a complex one, which we haven't tested and which can change fast with the wavelength. The mean index rises by 0.7860 from 656 to 486 nm, for an Abbe number of 0.7, which doesn't count, since the crystal absorbs at or near those wavelengths.", "The mean indices, the absorption, its onsets and the efficiency are from n and k averaged over the three principal polarisations, whose permittivities are the eigenvalues of the complex tensor. The electronic permittivity is the mean of those eigenvalues in the static limit, and so needn't be the mean index squared. At 589 nm the three polarisations have indices of 0.77, 1.84 and 1.90, and coefficients 4πk/λ of 5.2, 0.29 and 0.77 per μm. The calculated state has less symmetry than the space group, so the principal polarisations aren't those that the space group singles out, and this spectrum is that of one domain. The onsets that are given for single polarisations are for linear ones, which needn't be these. Where the polarisations differ much, a real film or powder can be far from their mean, depending on its grains' size and orientation.", "Sunlight (AM1.5G) offers 47.1 mA/cm² above the band gap of 1.02 eV, of which a film 500 nm thick on a mirror, with no reflection at its front, absorbs 23.4 by direct transitions. With only the radiative loss of a perfect absorber with that gap, a film's efficiency would be 15.3%. That is as uncertain as the absorption near the edge.", "The shift exceeds the gap that it corrects, so the strength of the absorption near the edge is uncertain. Where that absorption is strong, the index is uncertain too, even at long wavelengths. In a magnet one shift for all transitions is crude, and those within an ion's own shell, which colour many such crystals, are missing. Its magnetic order, with its orbitals, has less symmetry than the given structure, and so adds to any difference between polarisations. Domains, or warmth, would average that part out. r²SCAN+U misplaces the f levels of Ce, so the transitions from or to them are unreliable.", "The order of its orbitals, or a slight distortion, splits polarisations that the given structure makes alike, so the spread of the onsets is unsure, and the birefringence may owe something to that order.", "The remaining notes are on the crystal's structure and ground state.", "The magnetic order is undecided, since the lowest states are too close to rank with confidence.", "An order of the f orbitals shifts atoms by up to 0.04 Å, which is averaged out in the structure that is given."]}, "run_times": {"this_property": ["HSE06 single point with band energies, with its SCF unconverged (11 atoms, 45 k-points, bands at 8 k-points, spin-polarised): 68 s on 16 vCPUs (Intel Xeon).", "HSE06 single point with band energies (11 atoms, 45 k-points, bands at 8 k-points, spin-polarised): 12 min on 16 vCPUs (Intel Xeon).", "r²SCAN+U single point with independent-particle optics, 2 runs (11 atoms, 144 k-points, spin-polarised): 2.1 min (1 k-point for the optics, 39 empty bands) and 12 min (75 empty bands, k·p interpolation between the k-points) on 16 vCPUs (Intel Xeon).", "Together these used 7.1 vCPU-hours."]}}